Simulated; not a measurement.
{"formula": "Ag2V4O11", "space_group": "C2/m", "property": "point defect", "of": {"defect": "Sr on Ag's site"}, "method": {"name": "HSE06 supercell at one k-point, with the atoms held where r²SCAN left them after a search in PBEsol, and corrected for its size", "program": "VASP 6.6.1, with our DFT code for the band gap and the permittivities, and pydefect 0.10.1 for the correction"}, "notes": ["Charges from +1 to −1 were calculated, in a supercell of 102 atoms whose images lie 10.1 Å apart. There, at one mean-value k-point, away from Γ, VASP relaxed eleven defect structures with PBEsol, and then, with r²SCAN, the best at each charge that the defect held. A relaxation stops, often at its first step in the second functional, once it is predicted to gain under 4 meV more in the first or 8 meV in the second, and that gain is counted. One that runs out of steps may have up to 50 meV left. The size correction (after Kumagai and Oba) uses a static permittivity of 10 to 51 by axis.", "Only the nearest neighbours are listed, so longer bonds may be left out.", "A shallow level's depth isn't the hybrid's own, since the model takes its mass and permittivity from the study in r²SCAN.", "The remaining notes are on the crystal's structure and ground state.", "r²SCAN puts Cu's and Ag's filled d levels too high, so such a compound's gap is typically 0.8 to 1.5 eV too narrow, and can close."], "caution": "Some of these results are doubtful; see the notes after them.", "structure": {"cell": {"a": 15.271, "b": 3.542, "c": 9.449, "beta": 127.24}, "sites": [["Ag", "4i", 0.1172, 0, 0.7261], ["V", "4i", 0.1461, 0, 0.15], ["V", "4i", 0.3663, 0, 0.5776], ["O", "2a", 0, 0, 0], ["O", "4i", 0.1652, 0, 0.4092], ["O", "4i", 0.1782, 0, 0.0172], ["O", "4i", 0.3187, 0, 0.3584], ["O", "4i", 0.3465, 0, 0.7819], ["O", "4i", 0.5005, 0, 0.3119]], "relaxed_in": "r²SCAN", "starting_structure": "a measured one from the Crystallography Open Database"}, "values": {"host_band_gap_eV": 1.9, "stable_charges": [1, 0], "transition_levels": [{"charges": "+1/0", "above_valence_band_eV": 1.87, "below_conduction_band_eV": 0.03, "kind": "shallow donor"}]}, "ground_state": {"method": "r²SCAN", "program": "our DFT code", "energy_above_hull_meV_per_atom": 4, "magnetic_order": "none"}, "notes_on_the_results": {"notes": ["VASP then ran HSE06 on two of the defect's structures and on the perfect cell, with the atoms held. Those are the states that were stable in r²SCAN or might become so, and the hybrid hasn't tested any other charge. The valence-band top is the perfect cell's highest level, moved by r²SCAN's step from its k-point to the true top, and the gap of 1.9 eV is HSE06's by our DFT code.", "As the Fermi level rises through the gap, the defect's charge goes from +1 to 0. (+1/0) is shallow: no deeper state of its electron was found, and a hydrogen-like model with a calculated band mass of 1.5 free-electron masses binds it by roughly 0.027 eV. No negative state was found to be stable in the gap.", "Counting from the valence-band top, the study from r²SCAN's energies, in the same gap, has (+1/0) shallow, about 0.027 eV from the conduction-band bottom by a hydrogen-like model.", "At a charge of +1, it has 7 O at 2.32 to 2.72 Å, where Ag had 5 O at 2.31 to 2.39 Å, and lies 0.3 Å off the site.", "In HSE06 some of the charge is in a band at a charge of 0, so that state is left out.", "At a charge of −1 the extra electrons spread widely from each of the search's usual starting structures that settled in PBEsol, whose conduction band lies too low. So four distorted starting structures were relaxed again at a k-point where that band lies 0.12 eV higher. None gave a settled structure with those electrons localised in the gap. A DX centre isn't ruled out.", "These further numbers aren't settled. A state at a charge of 0 isn't counted, since some of the charge is in a band. If it is counted, then by HSE06's own states, at +1 and 0, (+1/0) lies 0.33 eV below the conduction-band bottom. The energy of so spread an electron depends on the cell. At its one k-point, the perfect crystal's lowest empty level lies 0.00 eV above the conduction-band bottom, and the electron gains up to 0.11 eV by exchange with itself."], "on_the_method": {"known_error": "Twenty donors' levels were 0.13 eV from measured ones on average, but the eight deeper than 0.1 eV were 0.3 off and the worst 1.2."}}, "run_times": {"this_property": ["Our DFT code, r²SCAN single point (17 atoms, 48 k-points): 9 s on 4 vCPUs (AMD EPYC).", "Our DFT code, HSE06 single point with band energies (17 atoms, 81 k-points, bands at 8 k-points): 3.9 min on 16 vCPUs (AMD EPYC).", "Our DFT code, r²SCAN single point with band energies (17 atoms, 108 k-points, bands at 4 k-points): 21 s on 4 vCPUs (AMD EPYC).", "Our DFT code, r²SCAN DFPT Γ-point phonons, permittivity and Born charges with their ground state (17 atoms, 120 k-points, further k-points of its own for the field's response): 73 s on 16 vCPUs (AMD EPYC).", "pydefect, finite-size charge corrections, 10 runs: 3 to 4 s each on 4 vCPUs, summing to 31 s.", "Its runs, timed or not, include those on the perfect crystal, and the semilocal search for the defect's structures."]}}